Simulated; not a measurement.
{"formula": "NbCo2Ir", "space_group": "P4/mmm", "property": "orbital make-up of the electronic states", "method": {"name": "r²SCAN, with Löwdin's projections of the states", "program": "our DFT code", "known_error": "In our tests on 61 crystals, our DFT code and VASP agreed within 0.05 eV on a centre and 1 point on a share nine times in ten, but another choice of orbitals often changes a share by 10 to 60% of itself, and typically moves a centre by 0.1 eV, or by 0.3 for an early metal's d and 0.7 for a metal's p."}, "notes": ["Our DFT code projects the states on free atoms' orbitals, made orthogonal by Löwdin's method, and our own script averages over energy, so counts and shares are approximate.", "A shell's centre is the mean energy of the middle 80% of its filled states, over all its element's atoms, and its marks are the means around their 10% and 90% points. Its count includes its share of the bonds, so a formally empty shell has one too.", "Energies are from the Fermi level, and states are counted down to −12 eV, or −17 for Nb 4d. A shell may have gaps between its marks, so its centre is a mean and needn't be a level. Weight in a distant band can pull a mark far out, and the centre too.", "Densities of states are of both spins, and are converged to about 5%, except beside narrow peaks and in dips. Those at the Fermi level are averaged over about 0.1 eV, so beside a steep edge they take in its tail.", "The rest of the states lies in shells that aren't named, such as most elements' outer s, or in no orbital, as between the atoms. Most metals' empty p shells aren't projected on, so their neighbours' counts and shares take in part of that weight.", "These states are calculated without spin–orbit coupling, which would split Ir 5d.", "The remaining notes are on the crystal's structure and ground state.", "r²SCAN puts the magnetic metals Cr, Fe and Co too low in energy beside many of their compounds, so one that has been made can seem unstable, most of all where that element is among its competing phases.", "r²SCAN can give a metal moments that are too large, or that the real one lacks, and can choose the wrong order."], "values": {"filled_shells": {"Nb 4d": {"electrons_per_atom": 4.3, "centre_eV": -3.42, "lower_mark_eV": -5.7, "upper_mark_eV": -1.1}, "Co 3d": {"electrons_per_atom": 7.8, "centre_eV": -1.97, "lower_mark_eV": -4.2, "upper_mark_eV": -0.5}, "Ir 5d": {"electrons_per_atom": 7.9, "centre_eV": -3.55, "lower_mark_eV": -5.4, "upper_mark_eV": -1.0}}, "states_at_the_fermi_level_per_eV_per_atom": 0.56, "mean_states_per_eV_per_atom_in_ranges_from_the_fermi_level": {"−1.5 to 0 eV": 1.42, "−0.3 to 0 eV": 0.83, "0 to 0.3 eV": 0.46, "0 to 1.5 eV": 0.69}, "shares_at_the_fermi_level_percent": {"Co 3d": 67, "Ir 5d": 16, "Nb 4d": 8, "the rest": 9}, "states_at_the_fermi_level_per_eV_per_atom_of_its_element": {"Nb 4d": 0.17, "Co 3d": 0.76, "Ir 5d": 0.36}}, "structure": {"cell": {"a": 3.757, "c": 3.697}, "sites": [["Nb", "1a", 0, 0, 0], ["Co", "2e", 0, 0.5, 0.5], ["Ir", "1c", 0.5, 0.5, 0]], "relaxed_in": "r²SCAN", "starting_structure": "a calculated one from the Alexandria database"}, "ground_state": {"method": "r²SCAN", "program": "our DFT code", "energy_above_hull_meV_per_atom": 52, "magnetic_order": "ferromagnetic"}, "notes_on_the_results": {"notes": ["Within 1.5 eV of the Fermi level the density of states, per eV and atom and averaged over about 0.1 eV, is highest (1.96) at the lower end of that range. Within 1.5 eV of the Fermi level it is lowest (0.31) at +0.45 eV."]}, "run_times": {"this_property": ["Our DFT code, r²SCAN single point with density of states (4 atoms, 10×10×10 k-mesh, 18×18×18 k-mesh for the density of states, spin-polarised): 44 s on 4 vCPUs (AMD EPYC)."]}}